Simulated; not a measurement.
{"material": "amorphous Ti₀.₆Hf₀.₄O₂ on GaSb", "family": "amorphous insulators on silicon, germanium and other cubic channels", "design": {"channel": "GaSb", "host": "Ti", "guest": "Hf", "share": 0.4, "nitrogen": 0}, "what": "one periodic stack of amorphous Ti₀.₆Hf₀.₄O₂ and GaSb(001), with two interfaces", "formula": "Ga48Hf20Ti30O112Sb40", "method": "A stack is periodic, with two abrupt interfaces on GaSb(001), and has no native oxide, interlayer, hydrogen or fixed charge. Both of the channel's faces end in Ga. The insulator has just enough extra anions to take the electrons of the faces' cut bonds. The insulator was melted and quenched between the faces by the learned potential PET-MAD, with every mass set to 25 u, under restraints that keep the channel whole, its back bonds free of anions, the anions apart and the film unpolarised. Then r²SCAN relaxed it for up to about eight steps at one k-point, with the channel's inner planes held, and lined up the two sides by the potentials at their atoms. The insulator's edges are medians over 6 cells of the glass alone, which PET-MAD quenched and r²SCAN relaxed. They are from PBE0 with 1/ε∞ of exact exchange, in one snapshot of PET-MAD's zero-point and 300 K vibrations. The channel's edges are HSE06's at r²SCAN's lattice, with the valence edge raised as spin–orbit coupling raises r²SCAN's. The code is our DFT code, but for the channel's lattice and spin–orbit shift and the glass's ε∞, which are VASP's.", "check_against_measurements": {"summary": "This method failed its check, against internal photoemission from one group on 12 channels and photoemission from seven groups on silicon. Between channels, a change in the insulator's conduction edge over the channel's valence edge was 0.68 eV off (root mean square), where 0.5 was allowed and predicting no change gives 0.70. A change of insulator was 0.69 eV off for electrons, against 0.64, and 0.87 for holes, against 0.92. Without silica, both were about twice as far off as predicting no change. Against internal photoemission, the conduction edges of insulators other than silica lay 0.5 eV too low on silicon, on average, and 0.5 eV too high on germanium. Barriers for holes were 0.7 eV too high on average, and Al₂O₃'s and HfO₂'s on silicon 0.9 to 2.3 eV too high. Nine of the alloy channels weren't compared, SiGe among them. The channel's gap, which the barrier for electrons subtracts, is unchecked, as are the density, the permittivity and the bonds.", "properties": {}}, "caveats": ["The potential feels no long-range field, and it sets where the ions near the interface end up, and so the interface's dipole. Melting eight pairs again in r²SCAN moved their mean barriers by up to 0.7 eV, and the standard errors leave that out.", "A stack has a gap if r²SCAN gives it over 0.3 eV at its one k-point. The others are averaged in, and the mean is unsound if they are the majority.", "By our own rule, a cell is partly crystallised if its cations' strongest Bragg peak is over half a perfect crystal's. Glassy ones have 0.15 to 0.4 of it, and some lie between.", "The hybrid's gaps of these glasses can miss those of real films by about 2 eV either way. Silica's is 9.9 eV against a measured 8.9 (Afanas'ev and Stesmans, 2000)."], "this_stack": {"electron_barrier_ev": 0.787, "hole_barrier_ev": 3.609, "r2scan_gap_at_one_k_point_ev": 0.788}, "mean_of_all_stacks": {"electron_barrier_ev": 0.994, "hole_barrier_ev": 3.404, "percent_with_a_gap": 100.0}, "partly_crystallised": false, "strongest_bragg_peak_of_the_cations": 0.188, "mean_atom_of_the_channel_faces": {"bonds_to_insulator_anions": 2.188, "bonds_to_insulator_cations": 0.0, "bonds_along_the_face": 0.0, "share_with_under_four_bonds": 0.0}, "largest_force_left_ev_angstrom": 0.163, "quench_ps": 13.8, "structure_from_learned_potential": {"lattice_angstrom": [[12.272, 0.0, 0.0], [0.0, 12.272, 0.0], [0.0, 0.0, 32.68]], "sites_fractional": [["Ga", 0.0459, 0.0144, 0.4704], ["Ga", 0.2188, 0.2339, 0.4656], ["Ga", 0.9346, 0.4964, 0.4913], ["Ga", 0.2969, 0.7494, 0.4619], ["Ga", 0.4681, 0.9707, 0.467], ["Ga", 0.7927, 0.2694, 0.4708], ["Ga", 0.5474, 0.4833, 0.4748], ["Ga", 0.7055, 0.7247, 0.4692], ["Sb", 0.109, 0.3899, 0.4285], ["Sb", 0.3702, 0.1239, 0.4228], ["Sb", 0.138, 0.8647, 0.4232], ["Sb", 0.3982, 0.6021, 0.4203], ["Sb", 0.6415, 0.3606, 0.4207], ["Sb", 0.8899, 0.1166, 0.4262], ["Sb", 0.6162, 0.8721, 0.4215], ["Sb", 0.8702, 0.6248, 0.428], ["Ga", 0.0051, 0.2545, 0.3782], ["Ga", 0.2496, 0.9989, 0.375], ["Ga", 0.9995, 0.7474, 0.3778], ["Ga", 0.2463, 0.4944, 0.3783], ["Ga", 0.4992, 0.2471, 0.3761], ["Ga", 0.7529, 0.0005, 0.378], ["Ga", 0.4958, 0.7449, 0.3742], ["Ga", 0.7531, 0.5014, 0.3762], ["Sb", 0.125, 0.125, 0.3286], ["Sb", 0.375, 0.375, 0.3286], ["Sb", 0.125, 0.625, 0.3286], ["Sb", 0.375, 0.875, 0.3286], ["Sb", 0.625, 0.125, 0.3286], ["Sb", 0.875, 0.375, 0.3286], ["Sb", 0.625, 0.625, 0.3286], ["Sb", 0.875, 0.875, 0.3286], ["Ga", 0.0, 0.0, 0.2816], ["Ga", 0.25, 0.25, 0.2816], ["Ga", 0.0, 0.5, 0.2816], ["Ga", 0.25, 0.75, 0.2816], ["Ga", 0.5, 0.0, 0.2816], ["Ga", 0.75, 0.25, 0.2816], ["Ga", 0.5, 0.5, 0.2816], ["Ga", 0.75, 0.75, 0.2816], ["Sb", 0.125, 0.375, 0.2347], ["Sb", 0.375, 0.125, 0.2347], ["Sb", 0.125, 0.875, 0.2347], ["Sb", 0.375, 0.625, 0.2347], ["Sb", 0.625, 0.375, 0.2347], ["Sb", 0.875, 0.125, 0.2347], ["Sb", 0.625, 0.875, 0.2347], ["Sb", 0.875, 0.625, 0.2347], ["Ga", 0.0, 0.25, 0.1878], ["Ga", 0.25, 0.0, 0.1878], ["Ga", 0.0, 0.75, 0.1878], ["Ga", 0.25, 0.5, 0.1878], ["Ga", 0.5, 0.25, 0.1878], ["Ga", 0.75, 0.0, 0.1878], ["Ga", 0.5, 0.75, 0.1878], ["Ga", 0.75, 0.5, 0.1878], ["Sb", 0.125, 0.125, 0.1408], ["Sb", 0.375, 0.375, 0.1408], ["Sb", 0.125, 0.625, 0.1408], ["Sb", 0.375, 0.875, 0.1408], ["Sb", 0.625, 0.125, 0.1408], ["Sb", 0.875, 0.375, 0.1408], ["Sb", 0.625, 0.625, 0.1408], ["Sb", 0.875, 0.875, 0.1408], ["Ga", 0.0094, 0.9897, 0.0936], ["Ga", 0.2516, 0.2489, 0.0953], ["Ga", 0.9935, 0.5021, 0.0957], ["Ga", 0.2574, 0.7459, 0.0935], ["Ga", 0.4971, 0.0033, 0.0916], ["Ga", 0.7471, 0.2497, 0.0912], ["Ga", 0.5, 0.4977, 0.0926], ["Ga", 0.7532, 0.7453, 0.0928], ["Sb", 0.1162, 0.3714, 0.0538], ["Sb", 0.3697, 0.1325, 0.0456], ["Sb", 0.1295, 0.8577, 0.0455], ["Sb", 0.3838, 0.6267, 0.0447], ["Sb", 0.6167, 0.3744, 0.0422], ["Sb", 0.8784, 0.1117, 0.0495], ["Sb", 0.625, 0.8679, 0.0462], ["Sb", 0.8711, 0.6131, 0.0449], ["Ga", 0.975, 0.2661, 0.0078], ["Ga", 0.2434, 0.0, 0.0031], ["Ga", 0.0094, 0.7213, 0.9972], ["Ga", 0.2267, 0.5103, 0.0108], ["Ga", 0.4997, 0.2404, 0.9933], ["Ga", 0.7988, 0.9438, 0.0085], ["Ga", 0.5378, 0.7234, 0.9948], ["Ga", 0.7219, 0.5179, 0.9951], ["Hf", 0.9226, 0.8361, 0.7416], ["O", 0.0896, 0.0122, 0.8307], ["Ti", 0.555, 0.1279, 0.7911], ["Ti", 0.2972, 0.5806, 0.6764], ["O", 0.2676, 0.9081, 0.8865], ["Hf", 0.8814, 0.8427, 0.927], ["O", 0.4893, 0.4753, 0.6743], ["O", 0.5675, 0.9736, 0.9074], ["Ti", 0.4761, 0.7093, 0.6155], ["Ti", 0.2277, 0.3775, 0.8494], ["O", 0.8136, 0.5815, 0.8687], ["Hf", 0.9194, 0.9845, 0.8455], ["Ti", 0.6436, 0.7519, 0.7595], ["O", 0.4709, 0.0828, 0.7431], ["Hf", 0.0856, 0.5634, 0.9209], ["O", 0.3476, 0.9239, 0.8184], ["O", 0.3694, 0.2513, 0.6992], ["O", 0.424, 0.541, 0.9351], ["O", 0.086, 0.9175, 0.7292], ["O", 0.8476, 0.5431, 0.5365], ["Ti", 0.9953, 0.5739, 0.7459], ["O", 0.6852, 0.4659, 0.5964], ["O", 0.0628, 0.3557, 0.8425], ["O", 0.5452, 0.2692, 0.6424], ["Ti", 0.2239, 0.1131, 0.5467], ["O", 0.7609, 0.7934, 0.7283], ["Hf", 0.948, 0.6065, 0.5796], ["O", 0.3722, 0.8678, 0.4918], ["Ti", 0.3633, 0.1009, 0.6934], ["Hf", 0.8566, 0.3471, 0.9341], ["O", 0.3396, 0.7096, 0.7988], ["O", 0.1344, 0.6027, 0.7646], ["O", 0.56, 0.699, 0.6632], ["O", 0.1338, 0.1449, 0.5871], ["O", 0.676, 0.7845, 0.8123], ["O", 0.2669, 0.4389, 0.6633], ["O", 0.5414, 0.0375, 0.5084], ["O", 0.6092, 0.1439, 0.5857], ["O", 0.2334, 0.7775, 0.6776], ["O", 0.4742, 0.8107, 0.8695], ["Ti", 0.1041, 0.155, 0.6427], ["Hf", 0.9229, 0.4766, 0.8468], ["O", 0.6878, 0.1878, 0.7997], ["Hf", 0.0823, 0.4572, 0.6546], ["O", 0.7577, 0.0039, 0.8612], ["O", 0.3161, 0.6763, 0.8839], ["O", 0.7723, 0.9644, 0.9528], ["O", 0.3627, 0.0988, 0.566], ["O", 0.6118, 0.6118, 0.7417], ["Ti", 0.0264, 0.7309, 0.8351], ["O", 0.2113, 0.0802, 0.6739], ["Hf", 0.7651, 0.2038, 0.8535], ["Ti", 0.4052, 0.3499, 0.6608], ["Ti", 0.1299, 0.7302, 0.6361], ["O", 0.0547, 0.5595, 0.5259], ["Hf", 0.6239, 0.886, 0.8552], ["O", 0.9656, 0.7265, 0.7854], ["O", 0.7385, 0.337, 0.6773], ["O", 0.9241, 0.505, 0.7878], ["O", 0.1069, 0.571, 0.6021], ["O", 0.3286, 0.9478, 0.7108], ["O", 0.7445, 0.5677, 0.6698], ["O", 0.9288, 0.9578, 0.7841], ["O", 0.9258, 0.4741, 0.624], ["O", 0.2703, 0.4669, 0.8107], ["O", 0.3469, 0.5796, 0.7287], ["O", 0.9917, 0.7102, 0.938], ["Ti", 0.6547, 0.0786, 0.537], ["Hf", 0.4095, 0.9244, 0.9183], ["Hf", 0.6767, 0.082, 0.9312], ["O", 0.1303, 0.1357, 0.8876], ["Ti", 0.4535, 0.1776, 0.6005], ["Ti", 0.3053, 0.7873, 0.8458], ["O", 0.5569, 0.9889, 0.8122], ["O", 0.9787, 0.0886, 0.655], ["O", 0.715, 0.2144, 0.5179], ["O", 0.901, 0.3535, 0.4904], ["O", 0.0048, 0.9477, 0.5184], ["Hf", 0.3067, 0.8351, 0.549], ["O", 0.4923, 0.2985, 0.5577], ["O", 0.9361, 0.8244, 0.8637], ["O", 0.6462, 0.6376, 0.9713], ["O", 0.9755, 0.7079, 0.6344], ["Ti", 0.1836, 0.5948, 0.5509], ["O", 0.6436, 0.4396, 0.5209], ["O", 0.7536, 0.0854, 0.6576], ["Hf", 0.8095, 0.8351, 0.5696], ["O", 0.3735, 0.0839, 0.8895], ["O", 0.7418, 0.774, 0.9057], ["O", 0.743, 0.9675, 0.5443], ["O", 0.9604, 0.9879, 0.9103], ["O", 0.2081, 0.4614, 0.9008], ["O", 0.9736, 0.4534, 0.9143], ["Ti", 0.0477, 0.895, 0.5657], ["Ti", 0.0686, 0.2084, 0.8329], ["O", 0.0098, 0.4673, 0.7077], ["O", 0.1782, 0.7525, 0.5803], ["O", 0.2696, 0.2584, 0.5208], ["O", 0.6105, 0.6177, 0.4892], ["O", 0.3637, 0.3515, 0.875], ["O", 0.4204, 0.8313, 0.59], ["Ti", 0.866, 0.9904, 0.6461], ["O", 0.9009, 0.8407, 0.9892], ["Ti", 0.7827, 0.4344, 0.6378], ["O", 0.4183, 0.4281, 0.497], ["Ti", 0.276, 0.5899, 0.7768], ["Hf", 0.6526, 0.3217, 0.5616], ["O", 0.2634, 0.6967, 0.5157], ["O", 0.1346, 0.0579, 0.9707], ["O", 0.7927, 0.1983, 0.9187], ["Ti", 0.3612, 0.3671, 0.54], ["O", 0.4616, 0.2022, 0.8205], ["Hf", 0.2521, 0.0435, 0.8464], ["O", 0.11, 0.8863, 0.6361], ["O", 0.0508, 0.1719, 0.7787], ["O", 0.1297, 0.5924, 0.9792], ["Ti", 0.3507, 0.4174, 0.9309], ["Ti", 0.0939, 0.0303, 0.7729], ["O", 0.1572, 0.7871, 0.8328], ["Hf", 0.8274, 0.7252, 0.6617], ["O", 0.0914, 0.2963, 0.6515], ["O", 0.1494, 0.605, 0.6749], ["O", 0.7656, 0.8578, 0.6286], ["O", 0.7946, 0.6699, 0.5976], ["O", 0.5237, 0.83, 0.7484], ["O", 0.352, 0.6366, 0.6283], ["O", 0.273, 0.4829, 0.5566], ["O", 0.5495, 0.6422, 0.5768], ["O", 0.2364, 0.048, 0.7784], ["O", 0.4314, 0.0851, 0.6472], ["O", 0.9028, 0.8853, 0.683], ["Ti", 0.7151, 0.6193, 0.9073], ["O", 0.7362, 0.7455, 0.525], ["O", 0.2241, 0.224, 0.8324], ["Ti", 0.0498, 0.1033, 0.9314], ["O", 0.5848, 0.6139, 0.8839], ["O", 0.1525, 0.11, 0.4919], ["O", 0.3535, 0.2907, 0.6119], ["O", 0.923, 0.1521, 0.8474], ["O", 0.0449, 0.5971, 0.8602], ["O", 0.3561, 0.9561, 0.9716], ["O", 0.9627, 0.7664, 0.5569], ["O", 0.8594, 0.3565, 0.9938], ["O", 0.6151, 0.1865, 0.8826], ["O", 0.2821, 0.4018, 0.9776], ["Hf", 0.4142, 0.936, 0.7631], ["Hf", 0.6853, 0.5896, 0.5482], ["Ti", 0.1869, 0.9149, 0.6853], ["O", 0.822, 0.3527, 0.8637], ["O", 0.4654, 0.7702, 0.9469], ["Ti", 0.6923, 0.219, 0.6468], ["O", 0.993, 0.2353, 0.9509], ["O", 0.1976, 0.9549, 0.5524], ["O", 0.5985, 0.1372, 0.9767], ["O", 0.4505, 0.2914, 0.9415], ["Hf", 0.457, 0.218, 0.8825], ["O", 0.7535, 0.4814, 0.9398], ["Ti", 0.5966, 0.5739, 0.6888], ["O", 0.9324, 0.6826, 0.7115], ["O", 0.9278, 0.9518, 0.5931], ["O", 0.7706, 0.2851, 0.6057], ["Ti", 0.4542, 0.6669, 0.9052]]}, "structure_after_r2scan": {"lattice_angstrom": [[12.272, 0.0, 0.0], [0.0, 12.272, 0.0], [0.0, 0.0, 32.68]], "sites_fractional": [["Ga", 0.0439, 0.0198, 0.4693], ["Ga", 0.2205, 0.2354, 0.4641], ["Ga", 0.9411, 0.5023, 0.4887], ["Ga", 0.2954, 0.7609, 0.4617], ["Ga", 0.4675, 0.9766, 0.4659], ["Ga", 0.7914, 0.2783, 0.4703], ["Ga", 0.5457, 0.4979, 0.4708], ["Ga", 0.7115, 0.7339, 0.4656], ["Sb", 0.1116, 0.3925, 0.4284], ["Sb", 0.3699, 0.1275, 0.4217], ["Sb", 0.1371, 0.8699, 0.4231], ["Sb", 0.3961, 0.6121, 0.4206], ["Sb", 0.6426, 0.367, 0.4203], ["Sb", 0.8888, 0.1234, 0.4267], ["Sb", 0.6167, 0.8795, 0.4206], ["Sb", 0.8714, 0.629, 0.4267], ["Ga", 0.0061, 0.2564, 0.3777], ["Ga", 0.2505, 0.0003, 0.3742], ["Ga", 0.0008, 0.7492, 0.3771], ["Ga", 0.2484, 0.4964, 0.3778], ["Ga", 0.5023, 0.2501, 0.3757], ["Ga", 0.7555, 0.0047, 0.3773], ["Ga", 0.4994, 0.749, 0.3735], ["Ga", 0.7555, 0.5037, 0.3753], ["Sb", 0.125, 0.125, 0.3286], ["Sb", 0.375, 0.375, 0.3286], ["Sb", 0.125, 0.625, 0.3286], ["Sb", 0.375, 0.875, 0.3286], ["Sb", 0.625, 0.125, 0.3286], ["Sb", 0.875, 0.375, 0.3286], ["Sb", 0.625, 0.625, 0.3286], ["Sb", 0.875, 0.875, 0.3286], ["Ga", 0.0, 0.0, 0.2816], ["Ga", 0.25, 0.25, 0.2816], ["Ga", 0.0, 0.5, 0.2816], ["Ga", 0.25, 0.75, 0.2816], ["Ga", 0.5, 0.0, 0.2816], ["Ga", 0.75, 0.25, 0.2816], ["Ga", 0.5, 0.5, 0.2816], ["Ga", 0.75, 0.75, 0.2816], ["Sb", 0.125, 0.375, 0.2347], ["Sb", 0.375, 0.125, 0.2347], ["Sb", 0.125, 0.875, 0.2347], ["Sb", 0.375, 0.625, 0.2347], ["Sb", 0.625, 0.375, 0.2347], ["Sb", 0.875, 0.125, 0.2347], ["Sb", 0.625, 0.875, 0.2347], ["Sb", 0.875, 0.625, 0.2347], ["Ga", 0.0, 0.25, 0.1878], ["Ga", 0.25, 0.0, 0.1878], ["Ga", 0.0, 0.75, 0.1878], ["Ga", 0.25, 0.5, 0.1878], ["Ga", 0.5, 0.25, 0.1878], ["Ga", 0.75, 0.0, 0.1878], ["Ga", 0.5, 0.75, 0.1878], ["Ga", 0.75, 0.5, 0.1878], ["Sb", 0.125, 0.125, 0.1408], ["Sb", 0.375, 0.375, 0.1408], ["Sb", 0.125, 0.625, 0.1408], ["Sb", 0.375, 0.875, 0.1408], ["Sb", 0.625, 0.125, 0.1408], ["Sb", 0.875, 0.375, 0.1408], ["Sb", 0.625, 0.625, 0.1408], ["Sb", 0.875, 0.875, 0.1408], ["Ga", 0.005, 0.9943, 0.0937], ["Ga", 0.2464, 0.2547, 0.0953], ["Ga", 0.9887, 0.5066, 0.0956], ["Ga", 0.2533, 0.7506, 0.0928], ["Ga", 0.4942, 0.0074, 0.0917], ["Ga", 0.7429, 0.254, 0.0916], ["Ga", 0.4951, 0.502, 0.0924], ["Ga", 0.7483, 0.7504, 0.0927], ["Sb", 0.11, 0.377, 0.0526], ["Sb", 0.3671, 0.1401, 0.0456], ["Sb", 0.1238, 0.8648, 0.0447], ["Sb", 0.3771, 0.6298, 0.043], ["Sb", 0.6142, 0.3823, 0.0417], ["Sb", 0.8747, 0.1194, 0.0491], ["Sb", 0.6187, 0.8722, 0.0451], ["Sb", 0.8666, 0.6205, 0.0441], ["Ga", 0.9639, 0.2778, 0.0071], ["Ga", 0.2376, 0.0108, 0.0044], ["Ga", 0.0001, 0.7332, 0.9964], ["Ga", 0.2137, 0.5205, 0.0092], ["Ga", 0.4919, 0.2551, 0.9933], ["Ga", 0.7906, 0.9543, 0.0088], ["Ga", 0.5284, 0.7287, 0.9935], ["Ga", 0.7188, 0.5254, 0.9945], ["Hf", 0.9029, 0.8601, 0.7413], ["O", 0.0871, 0.0481, 0.8308], ["Ti", 0.5268, 0.1131, 0.7944], ["Ti", 0.3353, 0.5721, 0.6773], ["O", 0.2581, 0.9269, 0.8851], ["Hf", 0.873, 0.8614, 0.9265], ["O", 0.49, 0.4897, 0.678], ["O", 0.5594, 0.9839, 0.9096], ["Ti", 0.5102, 0.7408, 0.6162], ["Ti", 0.2147, 0.4022, 0.8467], ["O", 0.8, 0.5963, 0.8688], ["Hf", 0.9175, 0.0083, 0.8478], ["Ti", 0.6299, 0.7757, 0.7629], ["O", 0.4465, 0.0623, 0.7459], ["Hf", 0.0706, 0.5806, 0.9184], ["O", 0.3476, 0.9519, 0.8195], ["O", 0.382, 0.2479, 0.7055], ["O", 0.4045, 0.558, 0.933], ["O", 0.0532, 0.9591, 0.7245], ["O", 0.8506, 0.5514, 0.5338], ["Ti", 0.9744, 0.6003, 0.744], ["O", 0.6905, 0.4751, 0.5941], ["O", 0.0524, 0.3782, 0.8398], ["O", 0.5495, 0.2762, 0.6445], ["Ti", 0.2237, 0.1183, 0.5452], ["O", 0.7434, 0.8573, 0.7453], ["Hf", 0.9504, 0.6121, 0.5774], ["O", 0.3746, 0.874, 0.4923], ["Ti", 0.3594, 0.0992, 0.6954], ["Hf", 0.848, 0.3593, 0.9319], ["O", 0.3085, 0.764, 0.7883], ["O", 0.1196, 0.6287, 0.7599], ["O", 0.6239, 0.7233, 0.6583], ["O", 0.1294, 0.1479, 0.585], ["O", 0.6465, 0.7765, 0.8171], ["O", 0.282, 0.4346, 0.6665], ["O", 0.5396, 0.049, 0.5067], ["O", 0.601, 0.1533, 0.5838], ["O", 0.158, 0.7949, 0.6889], ["O", 0.4611, 0.827, 0.8705], ["Ti", 0.1029, 0.1716, 0.6403], ["Hf", 0.907, 0.4929, 0.8448], ["O", 0.649, 0.1973, 0.8001], ["Hf", 0.0934, 0.4752, 0.653], ["O", 0.7553, 0.0206, 0.8641], ["O", 0.3065, 0.6915, 0.8757], ["O", 0.7685, 0.9821, 0.9526], ["O", 0.3613, 0.1053, 0.5669], ["O", 0.6241, 0.6366, 0.7367], ["Ti", 0.0103, 0.752, 0.8335], ["O", 0.2079, 0.1024, 0.6721], ["Hf", 0.7468, 0.2174, 0.85], ["Ti", 0.4121, 0.3439, 0.6662], ["Ti", 0.1249, 0.7382, 0.6379], ["O", 0.058, 0.5728, 0.5246], ["Hf", 0.6204, 0.8863, 0.8609], ["O", 0.9568, 0.7471, 0.782], ["O", 0.7533, 0.3367, 0.6759], ["O", 0.9109, 0.5245, 0.7851], ["O", 0.1043, 0.5728, 0.5998], ["O", 0.3005, 0.9463, 0.7047], ["O", 0.7501, 0.5604, 0.6681], ["O", 0.9295, 0.9737, 0.7873], ["O", 0.9291, 0.4794, 0.6208], ["O", 0.2557, 0.5025, 0.8107], ["O", 0.3407, 0.5962, 0.7318], ["O", 0.9796, 0.725, 0.9364], ["Ti", 0.6515, 0.0913, 0.5352], ["Hf", 0.3998, 0.9407, 0.9193], ["Hf", 0.6702, 0.0957, 0.9296], ["O", 0.1253, 0.1673, 0.8872], ["Ti", 0.4493, 0.1748, 0.6041], ["Ti", 0.2901, 0.8181, 0.8465], ["O", 0.5688, 0.9909, 0.8177], ["O", 0.9851, 0.0914, 0.6544], ["O", 0.7048, 0.2294, 0.5169], ["O", 0.8992, 0.3611, 0.4908], ["O", 0.0006, 0.9561, 0.5177], ["Hf", 0.3143, 0.8397, 0.5505], ["O", 0.4791, 0.317, 0.5633], ["O", 0.9206, 0.8429, 0.863], ["O", 0.6422, 0.6478, 0.9701], ["O", 0.9757, 0.7052, 0.637], ["Ti", 0.1888, 0.6051, 0.5507], ["O", 0.6316, 0.4523, 0.5207], ["O", 0.7542, 0.0918, 0.655], ["Hf", 0.8181, 0.8525, 0.563], ["O", 0.358, 0.1011, 0.8976], ["O", 0.7298, 0.7916, 0.9055], ["O", 0.7461, 0.983, 0.5394], ["O", 0.9624, 0.0046, 0.9105], ["O", 0.1956, 0.4808, 0.8971], ["O", 0.9616, 0.4675, 0.9107], ["Ti", 0.0505, 0.9147, 0.5661], ["Ti", 0.0588, 0.2283, 0.8307], ["O", 0.0124, 0.5067, 0.7027], ["O", 0.2107, 0.7426, 0.5864], ["O", 0.2697, 0.262, 0.5199], ["O", 0.6169, 0.6281, 0.4871], ["O", 0.3496, 0.362, 0.8728], ["O", 0.4371, 0.8483, 0.5885], ["Ti", 0.8647, 0.9992, 0.6429], ["O", 0.8926, 0.8524, 0.9883], ["Ti", 0.7902, 0.4357, 0.6345], ["O", 0.4189, 0.4283, 0.4919], ["Ti", 0.2562, 0.6232, 0.7754], ["Hf", 0.6415, 0.3344, 0.5611], ["O", 0.2623, 0.7073, 0.5153], ["O", 0.1362, 0.0783, 0.9707], ["O", 0.7801, 0.2157, 0.9147], ["Ti", 0.3608, 0.3763, 0.5355], ["O", 0.4148, 0.168, 0.826], ["Hf", 0.2579, 0.0782, 0.8433], ["O", 0.1139, 0.8997, 0.6276], ["O", 0.0425, 0.1942, 0.7759], ["O", 0.1169, 0.6021, 0.9767], ["Ti", 0.335, 0.4316, 0.9285], ["Ti", 0.0788, 0.0516, 0.7721], ["O", 0.1402, 0.811, 0.8335], ["Hf", 0.8134, 0.7347, 0.6553], ["O", 0.089, 0.3138, 0.6489], ["O", 0.1926, 0.613, 0.6649], ["O", 0.7663, 0.8722, 0.6201], ["O", 0.7998, 0.6805, 0.5941], ["O", 0.5028, 0.8369, 0.7486], ["O", 0.4039, 0.669, 0.6422], ["O", 0.2808, 0.4937, 0.556], ["O", 0.5612, 0.6597, 0.5768], ["O", 0.2243, 0.0494, 0.7734], ["O", 0.4375, 0.0814, 0.6506], ["O", 0.8832, 0.8878, 0.6797], ["Ti", 0.7029, 0.6327, 0.9087], ["O", 0.7473, 0.7552, 0.5212], ["O", 0.2116, 0.2481, 0.8273], ["Ti", 0.0513, 0.1225, 0.9312], ["O", 0.5731, 0.6288, 0.8845], ["O", 0.1525, 0.1134, 0.4913], ["O", 0.349, 0.275, 0.6224], ["O", 0.9085, 0.1741, 0.8431], ["O", 0.0279, 0.6177, 0.8579], ["O", 0.3466, 0.956, 0.9731], ["O", 0.978, 0.7792, 0.5608], ["O", 0.8502, 0.3697, 0.9915], ["O", 0.5995, 0.1989, 0.8814], ["O", 0.2616, 0.4132, 0.9734], ["Hf", 0.3663, 0.9126, 0.7602], ["Hf", 0.6902, 0.5993, 0.5449], ["Ti", 0.1531, 0.9403, 0.682], ["O", 0.8059, 0.3677, 0.8581], ["O", 0.4551, 0.7782, 0.9459], ["Ti", 0.6951, 0.2273, 0.6462], ["O", 0.9823, 0.2485, 0.9498], ["O", 0.2018, 0.9574, 0.5507], ["O", 0.589, 0.1542, 0.9735], ["O", 0.4384, 0.3095, 0.9417], ["Hf", 0.4434, 0.2306, 0.8854], ["O", 0.7438, 0.492, 0.9382], ["Ti", 0.6092, 0.5896, 0.6862], ["O", 0.8875, 0.7005, 0.7129], ["O", 0.9275, 0.9744, 0.5904], ["O", 0.7652, 0.2909, 0.6029], ["Ti", 0.4403, 0.682, 0.9028]]}, "definitions": "The barrier for holes is the channel's valence edge less the insulator's, and that for electrons is the insulator's conduction edge less the channel's. By our own rule, the glass's valence edge passes over one filled level for every 20 anions, which in oxides usually puts it 0.2 to 0.7 eV under the highest, and with nitrogen can put it further. Its conduction edge passes over up to as many empty levels that are spread over fewer than ten atoms.", "run_times": ["r²SCAN and HSE06 on the channel's crystal in our DFT code (8 atoms): 64 s on 16 vCPUs (AMD EPYC).", "melt, quench and vibrations of the glass with PET-MAD, 6 runs (105 atoms): 894 to 1,101 s each on 4 vCPUs (Intel Xeon).", "r²SCAN relaxation of the glass in our DFT code, 6 runs (105 atoms): 194 to 494 s each on 16 vCPUs (AMD EPYC).", "levels of the glass in our DFT code, once with HSE06 and twice with dielectric-dependent PBE0, 6 runs (105 atoms): 345 to 821 s each on 16 vCPUs (AMD EPYC, Intel Xeon).", "melt and quench of the insulator on the channel with PET-MAD, 10 runs (250 atoms): 486 to 1,178 s each on 16 vCPUs (AMD EPYC, Intel Xeon).", "r²SCAN relaxation of the stack in our DFT code, 10 runs (250 atoms): 453 to 1,025 s each on 16 vCPUs (AMD EPYC, Intel Xeon)."]}